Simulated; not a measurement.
{"formula": "Ge4Te9", "space_group": "Pca2_1", "property": "band gap under pressure", "method": {"name": "r²SCAN+rVV10, from cells of slightly less and more volume with the shape and atoms relaxed, at 0 K", "program": "dft", "known_error": "In our tests of r²SCAN on nine mostly stiff crystals without moments, the gap's dE/d ln V was on average 1.0 eV from the measured one and its dE/dP 7 meV per GPa, though a soft crystal's error per GPa can be many times that."}, "notes": ["Its molecules, chains or layers are only weakly bound to one another, so the modulus, and any slope per GPa, is rough.", "The slopes leave out spin–orbit coupling, which can change them.", "The remaining notes are on the crystal's structure and ground state.", "Without spin–orbit coupling, a narrow gap in r²SCAN+rVV10 of a compound of Sb, Te, Hg or Tl can be too wide as well as too narrow."], "caution": "Some of these results are doubtful; see the notes after them.", "values": {"gap_slope_with_pressure_meV_per_GPa": -66.0, "gap_slope_with_log_volume_eV": 0.82, "least_direct_gap_slope_with_log_volume_eV": 0.82, "hydrostatic_bulk_modulus_GPa": 12.4}, "structure": {"cell": {"a": 19.344, "b": 7.645, "c": 12.59}, "sites": [["Ge", "4a", 0.0433, 0.1729, -0.0039], ["Ge", "4a", 0.1449, 0.6831, 0.5], ["Ge", "4a", 0.1677, 0.809, 0.0788], ["Ge", "4a", 0.2274, 0.3057, 0.0571], ["Te", "4a", 0.012, 0.3354, 0.1727], ["Te", "4a", 0.041, 0.8341, 0.0175], ["Te", "4a", 0.0531, 0.7675, 0.3571], ["Te", "4a", 0.1121, 0.8465, 0.674], ["Te", "4a", 0.1485, 0.2935, 0.8908], ["Te", "4a", 0.1413, 0.3435, 0.5265], ["Te", "4a", 0.1751, 0.5269, 0.1933], ["Te", "4a", 0.2165, 0.0565, 0.1977], ["Te", "4a", 0.2396, 0.7687, 0.9091]], "relaxed_in": "r²SCAN+rVV10", "starting_structure": "a guess, made by putting other elements into another crystal's structure, and relaxing or resizing it with learned potentials"}, "ground_state": {"method": "r²SCAN+rVV10", "program": "dft", "energy_above_hull_meV_per_atom": 24, "band_gap_eV": 0.73, "band_gap_with_spin_orbit_eV": 0.64, "magnetic_order": "none"}, "notes_on_the_results": {"notes": ["With 2% less and more volume (steps of 0.02 in ln V), and the shape and atoms relaxed, the pressure changes by +0.27 and −0.22 GPa, which is a bulk modulus of 12.4 GPa. Each 1% of volume changes a by 0.15%, b by 0.19% and c by 0.67%.", "The r²SCAN+rVV10 gap changes by −14 meV when squeezed and by +18 meV when stretched, so dE/d ln V is 0.82 eV and dE/dP is −66.0 meV per GPa.", "The gap stays direct, so the least direct gap has nearly the same slope.", "A slope of under 1 eV in the volume is within the method's error, so even its sign is unsure."]}, "run_times": {"this_property": ["r²SCAN+rVV10 relaxation in a fixed cell, 6 runs (52 atoms, 24 k-points): from 2.6 min (4 steps) to 6.1 min (6 steps) on 16 vCPUs (Intel Xeon), summing to 24 min.", "r²SCAN+rVV10 single point with band energies, 3 runs (52 atoms, bands at 21 k-points): from 1.9 min (12 k-points) to 2.8 min (16 k-points) on 16 vCPUs (Intel Xeon), summing to 7.3 min.", "Together these used 8.3 vCPU-hours."]}}